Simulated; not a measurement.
{"formula": "W5Mo7", "space_group": "C2/m", "property": "optical response and colour of a metal", "method": {"name": "r²SCAN", "program": "dft", "known_error": "In our tests on 21 metals, its reflectance near 633 nm missed the measured one by 4 percentage points in the median, but by 19 to 28 in copper, TiN and AuAl₂, and in an earlier test by 38 in VN."}, "notes": ["The spectrum is that of independent particles, without local fields or spin–orbit coupling. The free electrons' damping isn't calculated, but taken as 0.1 eV. The transitions between bands are smeared by 0.1 eV, and their lifetimes, which would smooth peaks and dips, are left out.", "A reflectance is a flat surface's at normal incidence, and the colour is that of its mirror reflection in daylight. They and ε are means over polarisations. The film is free-standing and has that mean ε, and the sunlight is AM1.5G. The sphere is far smaller than the wavelength, and a value for a range is a mean over photon energy.", "The lowest plasmon is taken as the first energy at which ε₁ rises through zero with an ε₂ under 2, or under 5 if that zero is sharp. The strongest peak of energy loss can lie far higher. Over 8 eV ε₁ often grazes zero, so the plasmon can be many eV wide, and another zero could have counted. Its energy hasn't been tested against measurement."], "values": {"unscreened_plasma_energy_of_free_electrons_eV": 7.49, "least_unscreened_plasma_energy_over_polarisations_eV": 7.44, "polarisation_of_plasmon_and_onset": "none, as they are those of the mean ε", "lowest_plasmon_eV": 10.8, "interband_onset_eV": null, "reflectance_percent": {"450 nm": 57, "550 nm": 57, "633 nm": 58, "650 nm": 58}, "permittivity_at_633_nm": {"ε1": 3.7, "ε2": 30}, "interband_ε2": {"0.5 eV": 24, "0.75 eV": 24, "1 eV": 21, "1.25 eV": 18, "1.5 eV": 20, "2 eV": 29, "3 eV": 25, "5 eV": 26}, "colour_CIELAB": {"L*": 80, "a*": 1, "b*": 0, "C*": 1}, "sunlight_absorbed_by_an_opaque_piece_percent": 36, "daylight_through_a_10_nm_film_percent": 15, "width_of_hyperbolic_range_eV": 0.0, "absorption_of_a_small_sphere_in_water_um2_per_um3": {"400 to 700 nm": 9.2, "700 to 1350 nm": 5.0}, "mean_interband_ε2_from_800_to_2500_nm": 21}, "structure": {"cell": {"a": 13.404, "b": 3.157, "c": 8.933, "beta": 90.02}, "sites": [["W", "2a", 0, 0, 0], ["W", "4i", 0.1666, 0, 0.2495], ["W", "4i", 0.3334, 0, 0.4996], ["Mo", "2c", 0, 0, 0.5], ["Mo", "4i", 0.1667, 0, 0.7502], ["Mo", "4i", 0.3334, 0, 0.0002], ["Mo", "4i", 0.5001, 0, 0.2502]], "relaxed_in": "r²SCAN", "starting_structure": "a calculated one from the Alexandria database"}, "ground_state": {"method": "r²SCAN", "program": "dft", "energy_above_hull_meV_per_atom": 5, "magnetic_order": "none"}, "notes_on_the_results": {"notes": ["The free electrons' plasma energy is 7.49 eV (7.5 at 16° from a, 7.5 along b and 7.4 at 16° from c). The mean ε₁ first rises through zero at 1.50 eV, but with an ε₂ of 22 that is too damped to count as a plasmon. The lowest zero that is sharp, or has little loss, is the plasmon at 10.80 eV.", "Up to 8 eV, the mean ε₂ of the transitions between bands has local peaks of 30 at 2.0 eV and 26 at 4.9 eV. It is already over 1 at 0.3 eV, the lowest energy that is looked at, so no onset is given. A clear window, in which it stays under 1 just above the plasmon, is looked for only where the plasmon lies under 5 eV.", "Between 0.5 and 5 eV, a small sphere of it in water absorbs with its most prominent peak at 1.44 eV, where its cross-section for each volume is 7.4 μm² per μm³ and ε is −2.9 + 21i for the polarisation that absorbs most. By 5 eV that cross-section has risen further, to 20. The sphere's plasmon needs ε₁ near −3.5 and a small ε₂.", "From 4.66 eV to 4.76 eV, ε₁ is negative for one polarisation and positive for another, and that is the widest of several such stretches. But to count as hyperbolic it has to be larger in size than ε₂ in both, and no such range is 0.05 eV wide. Within that stretch it comes nearest at 4.71 eV, where ε is −0.79 + 25i along b and 0.77 + 26i at 38° from a."]}, "run_times": {"this_property": ["r²SCAN single point with independent-particle optics (12 atoms, 400 k-points, 206 bands, k·p interpolation between the k-points): 4.8 min on 16 vCPUs (Intel Xeon)."]}}